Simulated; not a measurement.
{"formula": "TlSnVCl6", "space_group": "P312", "property": "refractive index and optical absorption", "method": {"name": "r²SCAN+U+rVV10 by independent particles, moved to HSE06's gap, without excitons, local fields, phonons or spin–orbit coupling", "program": "dft", "known_error": "We have no test on magnets, and in our tests on 54 other crystals with direct gaps over 1.2 eV, it missed the refractive index measured below the gap by 3% on average."}, "notes": ["HSE06 can hold up moments and open a false gap in a compound that is really a metal, as many with one d electron or a mixed valence are.", "The onsets share the error of HSE06's gap. In our tests on 44 magnetic insulators of 3d metals, HSE06 missed the measured gap, mostly an edge of absorption, by 0.7 eV on average, and was usually too wide.", "Coordinates of k are in the reciprocal axes of the conventional cell.", "The remaining notes are on the crystal's structure and ground state.", "In our tests on five chlorides and bromides, the gap in r²SCAN with a U was up to 1.5 eV too narrow.", "r²SCAN+U+rVV10 can choose the wrong magnetic order, or give one to a crystal that really has none."], "caution": "Some of these results are doubtful; see the notes after them.", "values": {"refractive_index_at_long_wavelengths": 2.04, "electronic_permittivity": 4.16, "refractive_index_at_589_nm": 1.52, "refractive_index_at_589_nm_by_polarisation": {"across c": 1.38, "along c": 1.98}, "birefringence_at_long_wavelengths": 0.192, "birefringence_at_589_nm": 0.592, "abbe_number": null, "onset_of_direct_absorption_at_1_per_μm_eV": 1.76, "onset_above_band_gap_eV": 0.02, "onset_of_direct_absorption_at_10_per_μm_eV": 1.83, "direct_absorption_at_589_nm_per_μm": 12, "efficiency_of_an_ideal_solar_cell_0.5_μm_thick_by_direct_absorption_percent": 23.4}, "structure": {"cell": {"a": 6.895, "c": 6.452}, "sites": [["Tl", "1a", 0, 0, 0], ["Sn", "1d", "1/3", "2/3", 0.5], ["V", "1f", "2/3", "1/3", 0.5], ["Cl", "6l", 0.3903, 0.044, 0.7172]], "relaxed_in": "r²SCAN+U+rVV10 (U = 1 eV on V)", "starting_structure": "a calculated one from the Alexandria database"}, "ground_state": {"method": "r²SCAN+U+rVV10", "program": "dft", "energy_above_hull_meV_per_atom": 85, "magnetic_order": "ferromagnetic", "kind_of_order_is_decided_in_this_method": false}, "notes_on_the_results": {"notes": ["Every transition is moved up by 1.14 eV, which makes the least direct gap 1.76 eV, as in HSE06. The band gap in HSE06 is 1.74 eV, and without phonons nothing is absorbed between the two.", "The transition across r²SCAN+U+rVV10's least direct gap, at a point near k = (0.35, 0.31, 0.09), is weak: its Kane energy 2|p|²/m is 0.14 eV, as a mean over polarisations (0.21 across c and 0.00 along c). No transition at that point up to 3.0 eV higher has a mean Kane energy of 1 eV. But absorption is strong just above that gap, so the transition across the least direct gap doesn't describe the edge.", "Some polarisation reaches 1 per μm at 1.76 eV, but from 2.47 to 2.67 eV none does, and only at 3.44 eV do they all. By axis, it is first reached at 1.76 eV across c and 3.36 eV along c. In between, the strongest absorption falls back to 0.24 per μm, at 3.30 eV.", "Up to 9 eV, the mean ε₂, smoothed by 0.1 eV, has 7 peaks, of which the lowest in energy and the most prominent are 2.8 at 2.0 eV, 1.6 at 3.9 eV, 5.2 at 7.2 eV and 5.4 at 7.8 eV.", "Light of 589 nm lies above the direct gap, so the index there is the real part of a complex one, which we haven't tested and which can change fast with the wavelength. The mean index doesn't rise from 656 nm to 486, where it is 2.34 and 1.94, so it has no Abbe number.", "Sunlight (AM1.5G) offers 21.4 mA/cm² above the band gap of 1.74 eV, of which a film 500 nm thick on a mirror, with no reflection at its front, absorbs 17.7. With only the radiative loss of a perfect absorber with that gap, a film's efficiency would be 23.4%. That is as uncertain as the absorption near the edge.", "The shift exceeds the gap that it corrects, so the strength of the absorption near the edge is uncertain. Where that absorption is strong, the index is uncertain too, even at long wavelengths. In a magnet one shift for all transitions is crude, and those within an ion's own shell, which colour many such crystals, are missing. If p, d or f levels of Tl form a band edge, spin–orbit coupling mixes them, which can brighten a weak or forbidden transition, though not one that parity forbids, and can shrink the spread between polarisations.", "A weaker band lies below the main absorption, and the onset at 1 per μm may be either's.", "The remaining notes are on the crystal's structure and ground state.", "The magnetic order is undecided, since the lowest states are too close to rank with confidence.", "The gap depends on the order: in r²SCAN+U+rVV10 and on the same k-points, another state, with opposed spins and no net moment, has a gap that is 0.08 eV wider."]}, "run_times": {"this_property": ["HSE06 single point with band energies (9 atoms, 36 k-points, bands at 5 k-points, spin-polarised): 29 s on 16 vCPUs (AMD EPYC).", "r²SCAN+U+rVV10 single point with independent-particle optics (9 atoms, 150 k-points, 95 bands, k·p interpolation between the k-points, spin-polarised): 79 s on 4 vCPUs (Intel Xeon).", "r²SCAN+U+rVV10 single point with independent-particle optics (9 atoms, 150 k-points, 1 k-point for the optics, 20 empty bands, spin-polarised): 75 s on 4 vCPUs (Intel Xeon).", "Together these used 18 vCPU-minutes."]}}